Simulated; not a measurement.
{"formula": "La2N2Se", "space_group": "C2/c", "property": "surface energy and band edges", "of": {"face": "(0 0 1)", "termination": "half a plane of Se, with La at 0.68 Å beneath it as cut"}, "method": {"name": "r²SCAN on a slab, with HSE06 for the band edges that are marked so", "program": "dft", "known_error": "In our tests on ten faces, ionisation energies were on average 0.4 eV off in HSE06 and 0.8 in r²SCAN, and up to 1.1 and 1.7 too low (MgO), and seven faces' affinities 0.3 and 0.4 eV off on average, and up to 0.9 and 1.2; the surface energy is untested."}, "notes": ["The band edges are the crystal's own, and leave out the face's states in the gap.", "The cut leaves half of one plane on each side, and a face that ends in a whole plane can have very different values.", "The cut breaks 13.2 La–N (2.60 to 2.68 Å) and 9.9 La–Se (3.09 to 3.18 Å) bonds per nm², for the two new faces together.", "The slab is bare and stoichiometric. A learned potential (PET-OMat) chose its cut and starting positions, from which r²SCAN relaxed it, with its middle held. A reconstruction may have been missed."], "values": {"surface_energy_J_per_m2": 1.12, "ionisation_energy_eV": 2.46, "electron_affinity_eV": 1.6, "ionisation_energy_hse06_eV": 2.66, "electron_affinity_hse06_eV": 1.38, "gap_at_face_eV": 0.27, "empty_surface_states_below_conduction_bottom_eV": 0.59, "tensile_surface_stress_averaged_over_directions_N_per_m": 0.6, "outer_atoms_move_out_from_slab_middle_A": {"Se": 0.0}}, "structure": {"cell": {"a": 14.236, "b": 4.257, "c": 6.76, "beta": 100.94}, "sites": [["La", "8f", 0.1474, 0.2162, 0.148], ["N", "8f", 0.2226, 0.3677, 0.5305], ["Se", "4e", 0, 0.7237, 0.25]], "relaxed_in": "r²SCAN", "starting_structure": "a calculated one from the Alexandria database", "slab": {"atoms": 60, "thickness_A": 19.9, "surface_cell": {"a": 4.26, "b": 14.24, "gamma": 90.0}}}, "ground_state": {"method": "r²SCAN", "program": "dft", "energy_above_hull_meV_per_atom": 0, "magnetic_order": "none"}, "notes_on_the_results": {"notes": ["Another cut of this face gives 0.95 J/m².", "The remaining notes are on the crystal's structure and ground state.", "At its size, the gap in r²SCAN is typically 20 to 40% too narrow, by our tests, and can be under half the real one."]}, "run_times": {"this_property": ["The learned potential PET-OMat, first guess at the structure, which DFT may not use (10 atoms): 11 s on 4 vCPUs (AMD EPYC).", "The learned potential PET-OMat, screening and relaxations of candidate slabs, 3 runs (at most 128 atoms): from 73 s (1 face) to 11 min (15 faces) on 16 vCPUs (AMD EPYC), summing to 13 min.", "r²SCAN relaxation in a fixed cell, 9 runs (cell with vacuum): from 21 s (20 atoms, 18 k-points, 7 steps) to 81 s (60 atoms, 12 k-points, 7 steps) on 16 vCPUs (AMD EPYC), summing to 7.1 min.", "r²SCAN single point, 12 runs: from 15 s (20 atoms, 84 k-points) to 63 s (30 atoms, 104 k-points, cell with vacuum) on 16 vCPUs (AMD EPYC), summing to 6.9 min.", "r²SCAN single point, 4 runs: from 29 s (10 atoms, 192 k-points) to 39 s (40 atoms, 4 k-points, cell with vacuum) on 4 vCPUs (AMD EPYC), summing to 2.1 min.", "r²SCAN single point with band energies, 3 runs (60 atoms, cell with vacuum): from 95 s (16 k-points, bands at 17 k-points) to 1.8 min (14 k-points, bands at 21 k-points) on 16 vCPUs (AMD EPYC), summing to 5.2 min.", "r²SCAN single point with band energies, 2 runs (10 atoms, bands at 1 k-point): 12 s (80 k-points) and 14 s (135 k-points) on 4 vCPUs (AMD EPYC).", "HSE06 single point with band energies (10 atoms, 80 k-points, bands at 3 k-points): 26 s on 16 vCPUs (AMD EPYC).", "HSE06 single point, 4 runs (cell with vacuum): from 50 s (20 atoms, 15 k-points) to 3.6 min (40 atoms, 8 k-points) on 16 vCPUs (AMD EPYC), summing to 7.3 min.", "Together these used 11 vCPU-hours.", "These runs were for 4 cuts of its faces together."]}}